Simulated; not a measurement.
{"formula": "NdCrO3", "space_group": "Pnma", "property": "electronic permittivity and Born charges", "method": {"name": "HSE06 perturbation theory, with the ions held, on the structure from r²SCAN+U (U = 1 eV on Cr), in its magnetic order", "program": "our DFT code", "known_error": "In our tests of HSE06 on 15 magnetic insulators, beside four in which it gave no value or didn't finish, the electronic permittivity was typically 6% from the measured one, and no crystal's mean error was much over 10%, except in two compounds of Eu, whose values were 20 and 51% too high, but no tested crystal had 4f in the core."}, "notes": ["The indices and the reflectance, at normal incidence, hold well below the gap and above the vibrations, and the polarisability is by Clausius and Mossotti's relation. A single permittivity is a mean over directions, and the single index and the reflectance follow from the mean electronic permittivity. The principal indices are listed lowest first, and the birefringence is their spread.", "Tensors have x along a and y in the plane of a and b, and a Born tensor is that of the atom at its site's listed position, with a row for each direction of the field. An element's sites are numbered in the structure's order.", "The structure's stability wasn't tested in HSE06.", "The remaining notes are on the crystal's structure and ground state.", "Nd is calculated as trivalent, with its 4f electrons held in the core, so their moment and levels are left out. Its PAW file is pslibrary's, regenerated with an added f projector that was set by agreement with VASP.", "In our tests on oxides, the gap in r²SCAN with a U missed measured ones by 0.5 eV on average, and was about as often too wide as too narrow.", "r²SCAN+U can choose the wrong magnetic order, or give one to a crystal that really has none."], "caution": "Some of these results are doubtful; see the notes after them.", "values": {"electronic_permittivity": 4.82, "refractive_index": 2.2, "principal_refractive_indices": [2.183, 2.199, 2.204], "birefringence": 0.022, "reflectance_below_the_gap": 0.14, "electronic_polarisability_Å3_per_formula_unit": 7.72, "electronic_permittivity_tensor": [[4.84, 0, 0], [0, 4.76, 0], [0, 0, 4.86]], "born_charges_e": [{"site": "Nd", "mean": 4.09, "tensor": [[4.09, 0, 0.12], [0, 3.94, 0], [0.25, 0, 4.24]]}, {"site": "Cr", "mean": 3.43, "tensor": [[3.43, -0.09, 0.02], [-0.06, 3.45, -0.03], [0.14, 0.17, 3.41]]}, {"site": "O1", "mean": -2.51, "tensor": [[-1.94, 0, -0.22], [0, -3.33, 0], [-0.23, 0, -2.25]]}, {"site": "O2", "mean": -2.51, "tensor": [[-2.79, 0.1, 0.63], [0.11, -2.03, -0.05], [0.62, -0.1, -2.7]]}]}, "structure": {"cell": {"a": 5.517, "b": 7.714, "c": 5.428}, "sites": [["Nd", "4c", 0.0456, 0.25, 0.4895], ["Cr", "4a", 0, 0, 0], ["O", "4c", 0.4816, 0.25, 0.5805], ["O", "8d", 0.2113, 0.543, 0.7105]], "relaxed_in": "r²SCAN+U (U = 1 eV on Cr)", "starting_structure": "a measured one from the Crystallography Open Database"}, "ground_state": {"method": "r²SCAN+U", "program": "our DFT code", "energy_above_hull_meV_per_atom": 0, "magnetic_order_without_4f_moments": "antiferromagnetic"}, "notes_on_the_results": {"notes": ["The field's k-mesh was a little too coarse. So HSE06's response is corrected by half of the change that PBEsol+U shows from that mesh to a converged one, since HSE06's electronic permittivity changed by about that share in our tests. Uncorrected, the mean electronic permittivity is 4.79."]}, "run_times": {"this_property": ["Our DFT code, HSE06 single point (20 atoms, 18 k-points, spin-polarised): 93 s on 16 vCPUs (AMD EPYC).", "Our DFT code, HSE06 DFPT permittivity and Born charges with their ground state (20 atoms, 18 k-points, spin-polarised): 17 min on 16 vCPUs (AMD EPYC).", "Our DFT code, PBEsol+U single point (20 atoms, 36 k-points, spin-polarised): 18 s on 4 vCPUs (AMD EPYC).", "Our DFT code, PBEsol+U single point (20 atoms, 180 k-points, spin-polarised): 16 s on 16 vCPUs (AMD EPYC).", "Our DFT code, PBEsol+U single point with band energies, 2 runs (20 atoms, 180 k-points, spin-polarised): 21 s (bands at 51 k-points) and 23 s (bands at 100 k-points) on 16 vCPUs (AMD EPYC).", "Our DFT code, PBEsol+U DFPT permittivity and Born charges with their ground state, 2 runs (20 atoms, spin-polarised): 61 s (18 k-points) and 4.3 min (72 k-points, 288-point k-mesh for the field's response in a reduced basis) on 16 vCPUs (AMD EPYC).", "Together these used 6.7 vCPU-hours."]}}